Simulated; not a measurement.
{"formula": "Cr2NiPt9", "space_group": "P4/mmm", "property": "relaxed structure and formation energy", "method": {"name": "r²SCAN", "program": "our DFT code", "known_error": "On magnetic metals in our tests, it missed measured formation enthalpies by 0.08 eV per atom and volumes by 2% on average. Its competing phases and elements may have used any of our builds. Put on one zero, their energies agreed within 0.13 meV per atom in nine of ten, but about one magnetic run in fifty ended in another state."}, "notes": ["A learned potential took the relaxation's first steps, and DFT finished it. No distortion of lower symmetry was looked for, except any that an order of spins or orbitals brings, so the crystal may be unstable against one.", "The values with spin–orbit coupling rest on a further run, with no atom moved and the spins started along c. All the others leave it out. In our tests on six compounds, our DFT code and VASP differed by 0.01 eV per atom on average in the coupling's effect on the formation energy.", "The hull is built from a list of measured and predicted phases of these elements, in the same method. Most of those were relaxed by a learned potential and then loosely by DFT, which in a few left the potential's cell as it was.", "In our tests the cohesive energies of 22 transition metals missed by 0.4 eV per atom on average, and a compound carries its elements' errors in proportion.", "The states at the Fermi level are averaged over about 0.1 eV.", "A label such as Pt1 counts that element's sites, in the structure's order.", "The formation energy is relative to antiferromagnetic bcc Cr, ferromagnetic fcc Ni and fcc Pt.", "Our list of phases has no other structure of this formula, so none was compared.", "r²SCAN puts the magnetic metals Cr, Fe and Co too low in energy beside many of their compounds, so one that has been made can seem unstable, most of all where that element is among its competing phases. In our tests, the formation energies of CoSb, Co₂P, Zr₂Co, HfCo₂, FeGe, FeSi and Cr₃Si lay about 0.1 to 0.2 eV per atom above measured ones, but those of Pt's alloys with Cr or Fe (CrPt₃, FePt, FePt₃ and Fe₃Pt) lay about as far below.", "r²SCAN can give a metal moments that are too large, or that the real one lacks, and can choose the wrong order."], "values": {"formation_energy_eV_per_atom": -0.252, "energy_above_hull_meV_per_atom": 6, "cohesive_energy_eV_per_atom": 5.48, "band_gap_eV": 0.0, "states_at_fermi_level_per_eV_per_atom": 1.24, "unenhanced_sommerfeld_coefficient_mJ_per_K2_per_mol_of_atoms": 2.93, "density_g_per_cm3": 18.1, "volume_Å3_per_atom": 14.67, "magnetic_order": "antiferromagnetic", "kind_of_order_is_decided_in_this_method": true, "net_moment_μB_per_formula_unit": 0.0, "formation_energy_with_spin_orbit_eV_per_atom": -0.241, "band_gap_with_spin_orbit_eV": 0.0, "states_at_fermi_level_with_spin_orbit_per_eV_per_atom": 1.2, "dimensions_of_bonding": 3, "is_polar": false, "nearest_neighbours_Å": {"Ni–Pt": 2.73, "Pt–Pt": 2.73, "Cr–Pt": 2.74}, "neighbours": {"Cr": "12 Pt (4 at 2.74, 4 at 2.75 and 4 at 2.77 Å) [cuboctahedron]", "Ni": "12 Pt (8 at 2.73 and 4 at 2.75 Å) [cuboctahedron]", "Pt1": "8 Pt at 2.73 Å and 4 Ni at 2.75 Å [cuboctahedron]", "Pt2": "8 Pt (4 at 2.75 and 4 at 2.76 Å) and 4 Cr at 2.77 Å [cuboctahedron]", "Pt3": "4 Cr at 2.75 Å and 8 Pt (4 at 2.75 and 4 at 2.76 Å) [cuboctahedron]", "Pt4": "2 Ni at 2.73 Å, 8 Pt (2 at 2.73 and 6 at 2.75 Å) and 2 Cr at 2.74 Å [cuboctahedron]"}, "shortest_distances_of_other_pairs_Å": {"Cr–Ni": 3.84, "Cr–Cr": 3.89, "Ni–Ni": 3.89}, "lowest_mixture_of_other_formulas": [{"formula": "CrPt3", "space_group": "Pm-3m", "share_of_atoms": 0.5, "formation_energy_eV_per_atom": -0.334, "structure_is_from": "the Materials Project"}, {"formula": "CrPt5", "space_group": "Cmmm", "share_of_atoms": 0.25, "formation_energy_eV_per_atom": -0.239, "structure_is_from": "Alexandria"}, {"formula": "NiPt2", "space_group": "I4/mmm", "share_of_atoms": 0.25, "formation_energy_eV_per_atom": -0.125, "structure_is_from": "Alexandria"}], "energy_above_that_mixture_meV_per_atom": 6}, "structure": {"cell": {"a": 3.889, "c": 11.636}, "sites": [["Cr", "2g", 0, 0, 0.3304], ["Ni", "1a", 0, 0, 0], ["Pt", "1c", 0.5, 0.5, 0], ["Pt", "2e", 0, 0.5, 0.5], ["Pt", "2h", 0.5, 0.5, 0.3319], ["Pt", "4i", 0, 0.5, 0.1642]], "relaxed_in": "r²SCAN", "before_relaxation": {"source": "a calculated one from the Alexandria database", "space_group": "P4/mmm", "cell": {"a": 3.911, "c": 11.705}, "sites": [["Cr", "2g", 0, 0, 0.3302], ["Ni", "1a", 0, 0, 0], ["Pt", "1c", 0.5, 0.5, 0], ["Pt", "2e", 0, 0.5, 0.5], ["Pt", "2h", 0.5, 0.5, 0.3327], ["Pt", "4i", 0, 0.5, 0.1662]]}}, "notes_on_the_results": {"notes": ["The relaxed crystal is itself among the listed phases, one from Alexandria."]}, "run_times": {"relaxation_and_ground_state": ["The learned potential PET-OMat, first guess at the structure, which DFT may not use (12 atoms): 11 s on 4 vCPUs (AMD EPYC).", "Our DFT code, r²SCAN single point, 2 runs (12 atoms, spin-polarised): 8 s (50 k-points) and 63 s (256 k-points, light settings) on 4 vCPUs.", "Our DFT code, r²SCAN single point, 12 runs (spin-polarised): from 17 s to 49 s (both of those: 24 atoms, 128 k-points, light settings) on 16 vCPUs, summing to 5.3 min.", "Our DFT code, r²SCAN relaxation, 2 runs (spin-polarised): 21 s (24 atoms, 100 k-points, 5 steps) and 23 s (12 atoms, 256 k-points, 6 steps) on 16 vCPUs.", "Our DFT code, r²SCAN single point, 2 runs (12 atoms, 256 k-points, spin-polarised, light settings): 88 s to 3.3 min each on 4 vCPUs (Intel Xeon).", "Our DFT code, r²SCAN single point with band energies (24 atoms, 243 k-points, bands at 65 k-points, spin-polarised): 76 s on 16 vCPUs (AMD EPYC).", "Our DFT code, r²SCAN single point with density of states (24 atoms, 64 k-points, 512-point k-mesh for the density of states, spin-polarised): 31 s on 16 vCPUs (AMD EPYC).", "Our DFT code, r²SCAN+SOC single point with density of states (24 atoms, 64 k-points, 512-point k-mesh for the density of states): 2.2 min on 16 vCPUs (AMD EPYC).", "Together these used 3.1 vCPU-hours."]}}